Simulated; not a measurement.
{"formula": "HfTiTaNb", "space_group": "P4mm", "property": "Bader charges", "method": {"name": "r²SCAN, with Bader's analysis of the density", "program": "our DFT code", "known_error": "In our tests on over 100 crystals, our DFT code's and VASP's mean charges of an element differed by 0.01 e in the median, and by about 0.3 e at most, in perchlorates, where our DFT code's match a calculation with all the electrons."}, "notes": ["A Bader charge is not an oxidation state: in a salt it's usually smaller, and in an alloy it also counts how the atoms share the space.", "Our own script averages the atoms' charges, and gives any maximum of the density on a bond between two like atoms of a non-metal or metalloid to those atoms.", "Electrons between the atoms, as in an electride, count as an atom's unless the density has a maximum there.", "The values leave out spin–orbit coupling."], "caution": "The crystal's structure or ground state is in some doubt; see the notes after the results.", "structure": {"cell": {"a": 3.342, "c": 6.82}, "sites": [["Hf", "1a", 0, 0, 0], ["Ti", "1b", 0.5, 0.5, 0.2802], ["Ta", "1b", 0.5, 0.5, 0.7283], ["Nb", "1a", 0, 0, 0.5032]], "relaxed_in": "r²SCAN", "starting_structure": "a calculated one from the Alexandria database"}, "values": {"mean_charges_e": {"Hf": 0.49, "Ti": 0.55, "Ta": -0.62, "Nb": -0.41}, "mean_basin_volumes_Å3": {"Hf": 19.6, "Ti": 14.5, "Ta": 22.0, "Nb": 20.1}}, "ground_state": {"method": "r²SCAN", "program": "our DFT code", "energy_above_hull_meV_per_atom": 67, "magnetic_order": "antiferromagnetic"}, "notes_on_the_results": {"notes": ["The remaining notes are on the crystal's structure and ground state.", "Only some starts reach its moments, and DFT often gives such a metal moments that the real one lacks, so this one's may not be real."]}, "run_times": {"this_property": ["Our DFT code, r²SCAN single point with Bader charges (8 atoms, 1,568 k-points, spin-polarised): 63 s on 16 vCPUs (AMD EPYC)."]}}